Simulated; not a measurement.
{"formula": "C6H18Cl3InO3S3", "space_group": "P-1", "property": "Bader charges", "method": {"name": "r²SCAN+rVV10, with Bader's analysis of the density", "program": "our DFT code", "known_error": "In our tests on over 100 crystals, our DFT code's and VASP's mean charges of an element differed by 0.01 e in the median, and by about 0.3 e at most, in perchlorates, where our DFT code's match a calculation with all the electrons."}, "notes": ["A Bader charge is not an oxidation state: in a salt it's usually smaller, and in an alloy it also counts how the atoms share the space.", "Our own script averages the atoms' charges, and gives any maximum of the density on a bond between two like atoms of a non-metal or metalloid to those atoms.", "The remaining notes are on the crystal's structure and ground state.", "In a crystal of molecules, the gap in r²SCAN+rVV10 was typically 35 to 45% narrower than by G₀W₀ in our tests."], "caution": "The crystal's structure or ground state is in some doubt; see the notes after the results.", "structure": {"cell": {"a": 7.815, "b": 8.707, "c": 13.185, "alpha": 76.68, "beta": 77.05, "gamma": 63.98}, "sites": [["In", "2i", 0.2397, 0.2233, 0.2531], ["H", "2i", 0.0658, 0.1713, 0.8396], ["H", "2i", 0.0991, 0.2304, 0.9542], ["H", "2i", 0.1039, 0.2463, 0.6427], ["H", "2i", 0.1491, 0.3551, 0.5142], ["H", "2i", 0.1564, 0.8648, 0.903], ["H", "2i", 0.2102, 0.2888, 0.8276], ["H", "2i", 0.1795, 0.8909, 0.0308], ["H", "2i", 0.2005, 0.901, 0.6725], ["H", "2i", 0.2809, 0.7845, 0.565], ["H", "2i", 0.2591, 0.6105, 0.4498], ["H", "2i", 0.3459, 0.1834, 0.5765], ["H", "2i", 0.3386, 0.7614, 0.3585], ["H", "2i", 0.367, 0.7231, 0.9644], ["H", "2i", 0.3622, 0.4999, 0.7903], ["H", "2i", 0.4264, 0.8794, 0.5928], ["H", "2i", 0.4782, 0.7145, 0.1566], ["H", "2i", 0.4917, 0.4578, 0.6075], ["H", "2i", 0.4979, 0.5303, 0.1096], ["C", "2i", 0.1645, 0.1909, 0.877], ["C", "2i", 0.1951, 0.2324, 0.5666], ["C", "2i", 0.2546, 0.8532, 0.9543], ["C", "2i", 0.2817, 0.8916, 0.5936], ["C", "2i", 0.3599, 0.6261, 0.3802], ["C", "2i", 0.5029, 0.5784, 0.1775], ["O", "2i", 0.302, 0.0595, 0.4058], ["O", "2i", 0.3622, 0.3701, 0.3091], ["O", "2i", 0.4546, 0.9498, 0.7825], ["S", "2i", 0.1606, 0.0831, 0.5093], ["S", "2i", 0.3074, 0.5646, 0.2742], ["S", "2i", 0.3728, -0.0061, 0.8948], ["Cl", "2i", 0.082, 0.5867, 0.6658], ["Cl", "2i", 0.1414, 1.0163, 0.2046], ["Cl", "2i", 0.2362, 0.4012, 0.0782]], "relaxed_in": "r²SCAN+rVV10", "starting_structure": "a measured one from the Crystallography Open Database"}, "values": {"mean_charges_e": {"In": 1.89, "H": 0.09, "C": -0.2, "O": -1.32, "S": 1.22, "Cl": -0.69}, "mean_basin_volumes_Å3": {"In": 12.7, "H": 6.1, "C": 11.0, "O": 15.7, "S": 16.2, "Cl": 32.9}}, "ground_state": {"method": "r²SCAN+rVV10", "program": "our DFT code", "energy_above_hull_meV_per_atom": 110, "magnetic_order": "none"}, "notes_on_the_results": {"notes": ["The remaining notes are on the crystal's structure and ground state.", "The crystal's relaxation moved far from the starting structure."]}, "run_times": {"this_property": ["Our DFT code, r²SCAN+rVV10 single point with Bader charges (68 atoms, 60 k-points): 87 s on 16 vCPUs (Intel Xeon)."]}}